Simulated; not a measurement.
{"formula": "YPdBi", "space_group": "F-43m", "property": "point defect", "of": {"defect": "Pd vacancy"}, "method": {"name": "r²SCAN supercell at one k-point, searched from several starting structures in PBEsol, corrected for its size, and set against HSE06's band edges", "program": "VASP 6.6.1, with our DFT code for the band edges and the permittivity, and pydefect 0.10.1 for the correction", "known_error": "This sort of defect wasn't checked systematically, but donors' levels deeper than 0.1 eV were 0.4 eV from measured ones on average, and anion vacancies' 0.6 eV; formation energies were 0.5 eV off for Schottky and Frenkel pairs, nearly all in halides, and a like calculation of neutral oxygen vacancies was 0.8 eV off."}, "notes": ["The remaining notes are on the crystal's structure and ground state.", "The ground state's two gaps alone don't show whether spin–orbit coupling has inverted the bands.", "Without spin–orbit coupling, the gap in r²SCAN of a compound of Pb, Bi or Po can be far wider than the real one, as it is in PbTe and Bi₂Te₃.", "With spin–orbit coupling a gap in r²SCAN is usually too narrow, unless the bands are inverted, so it needn't be nearer the real one than the gap without."], "caution": "Some of these results are doubtful; see the notes after them.", "values": {"host_band_gap_eV": 0.3, "stable_charges": [0], "transition_levels": [], "formation_energy_with_fermi_level_at_valence_band_top_eV": {"0": 0.46}, "formation_energy_with_fermi_level_in_mid_gap_eV": 0.46, "growth_for_these_energies": {"favours_the_defect": "most", "chemical_potentials_from_elements_at_0_K_eV": {"Pd": -0.9}, "in_equilibrium_with": ["solid YBi from the Materials Project"]}, "opposite_growth": {"chemical_potentials_from_elements_at_0_K_eV": {"Pd": -0.32}, "in_equilibrium_with": ["solid PdBi from the Materials Project", "solid YPd₃ from the Materials Project"], "adds_to_formation_energy_eV": 0.58}}, "structure": {"cell": {"a": 6.686}, "sites": [["Y", "4a", 0, 0, 0], ["Pd", "4c", 0.25, 0.25, 0.25], ["Bi", "4b", 0.5, 0.5, 0.5]], "relaxed_in": "r²SCAN", "starting_structure": "a calculated one from the Materials Project"}, "ground_state": {"method": "r²SCAN", "program": "our DFT code", "energy_above_hull_meV_per_atom": 0, "magnetic_order": "none"}, "notes_on_the_results": {"notes": ["Charges from +2 to −2 were calculated, in a supercell of 48 atoms whose images lie 11.6 Å apart. There, at one mean-value k-point, away from Γ, VASP relaxed ten defect structures with PBEsol, and then, with r²SCAN, the best at each charge that the defect held. A relaxation stops, often at its first step in the second functional, once it is predicted to gain under 4 meV more in the first or 8 meV in the second, and that gain is counted. One that runs out of steps may have up to 50 meV left. The size correction (after Kumagai and Oba) uses a static permittivity of 19.9, from our DFT code's perturbation theory with r²SCAN. That functional gives this crystal a direct gap of only 0.18 eV, so the permittivity is a rough one, from a coarse k-mesh that avoids the points of high symmetry.", "Aligned by the mean electrostatic potential, HSE06's valence-band top lies 0.10 eV below r²SCAN's, and its conduction-band bottom 0.04 eV above r²SCAN's, whose gap is 0.17 eV with the supercell's settings. These values leave out spin–orbit coupling, which narrows the ground state's gap by 0.12 eV. Unless it is said below, a deep level stays put while those edges move, so its depth changes by that edge's shift.", "The defect is neutral at every Fermi level, with no level in the gap.", "At a charge of 0, its 4 nearest Y (at first 2.90 Å away) move about 0.1 Å inwards, and its 4 nearest Bi (at first 2.90 Å away) move by under 0.05 Å on average."]}, "run_times": {"this_property": ["Our DFT code, r²SCAN single point (3 atoms, 5×5×5 k-mesh): 5 s on 4 vCPUs (AMD EPYC).", "Our DFT code, HSE06 single point with band energies, 4 runs (3 atoms, 6×6×6 k-mesh): from 14 s (bands at 1 k-point) to 19 s (bands at 2 k-points) on 16 vCPUs (AMD EPYC), summing to 68 s.", "Our DFT code, r²SCAN single point with band energies (3 atoms, 6×6×6 k-mesh, bands at 4 k-points): 6 s on 4 vCPUs (AMD EPYC).", "Our DFT code, r²SCAN DFPT permittivity and Born charges with their ground state (3 atoms, 5×5×5 k-mesh): 35 s on 4 vCPUs (AMD EPYC).", "Our DFT code, r²SCAN DFPT Γ-point phonons with their ground state (3 atoms, 5×5×5 k-mesh): 47 s on 4 vCPUs (AMD EPYC).", "pydefect, finite-size charge corrections, 8 runs: 2 to 4 s each on 4 vCPUs (AMD EPYC), summing to 20 s.", "Its runs, timed or not, include those on the perfect crystal, and any on an element, but not those behind its hull of competing phases."]}}